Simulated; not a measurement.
{"formula": "Ni8IrPt2", "space_group": "P-1", "property": "orbital make-up of the electronic states", "method": {"name": "r²SCAN, with Löwdin's projections of the states", "program": "our DFT code", "known_error": "In our tests on 61 crystals, our DFT code and VASP agreed within 0.05 eV on a centre and 1 point on a share nine times in ten, but another choice of orbitals often changes a share by 10 to 60% of itself, and typically moves a centre by 0.1 eV, or by 0.3 for an early metal's d and 0.7 for a metal's p."}, "notes": ["Our DFT code projects the states on free atoms' orbitals, made orthogonal by Löwdin's method, and our own script averages over energy, so counts and shares are approximate.", "A shell's centre is the mean energy of the middle 80% of its filled states, over all its element's atoms, and its marks are the means around their 10% and 90% points. Its count includes its share of the bonds, so a formally empty shell has one too.", "Energies are from the Fermi level, and states are counted down to −12 eV. A shell may have gaps between its marks, so its centre is a mean and needn't be a level. Weight in a distant band can pull a mark far out, and the centre too.", "Densities of states are of both spins, and are converged to about 5%, except beside narrow peaks and in dips. Those at the Fermi level are averaged over about 0.1 eV, so beside a steep edge they take in its tail.", "The rest of the states lies in shells that aren't named, such as most elements' outer s, or in no orbital, as between the atoms. Most metals' empty p shells aren't projected on, so their neighbours' counts and shares take in part of that weight.", "These states are calculated without spin–orbit coupling, which would split Ir 5d and Pt 5d.", "The remaining notes are on the crystal's structure and ground state.", "The magnetic orders were compared without spin–orbit coupling, which is strong on Ir, and can change which is lowest.", "r²SCAN can give a metal moments that are too large, or that the real one lacks, and can choose the wrong order."], "values": {"filled_shells": {"Ni 3d": {"electrons_per_atom": 8.8, "centre_eV": -2.24, "lower_mark_eV": -4.5, "upper_mark_eV": -0.7}, "Ir 5d": {"electrons_per_atom": 8.1, "centre_eV": -3.46, "lower_mark_eV": -5.9, "upper_mark_eV": -0.6}, "Pt 5d": {"electrons_per_atom": 9.0, "centre_eV": -4.13, "lower_mark_eV": -6.0, "upper_mark_eV": -1.1}}, "states_at_the_fermi_level_per_eV_per_atom": 0.99, "mean_states_per_eV_per_atom_in_ranges_from_the_fermi_level": {"−1.5 to 0 eV": 1.63, "−0.3 to 0 eV": 1.02, "0 to 0.3 eV": 1.16, "0 to 1.5 eV": 0.69}, "shares_at_the_fermi_level_percent": {"Ni 3d": 77, "Pt 5d": 9, "Ir 5d": 6, "the rest": 8}, "states_at_the_fermi_level_per_eV_per_atom_of_its_element": {"Ni 3d": 1.05, "Ir 5d": 0.69, "Pt 5d": 0.51}}, "structure": {"cell": {"a": 4.433, "b": 4.427, "c": 6.811, "alpha": 96.48, "beta": 90.81, "gamma": 99.17}, "sites": [["Ni", "2i", 0.0898, 0.5417, 0.1812], ["Ni", "2i", 0.181, 0.098, 0.3634], ["Ni", "2i", 0.2632, 0.633, 0.5442], ["Ni", "2i", 0.4557, 0.7273, 0.907], ["Ir", "1a", 0, 0, 0], ["Pt", "2i", 0.3688, 0.1861, 0.7213]], "relaxed_in": "r²SCAN", "starting_structure": "a calculated one from the Alexandria database"}, "ground_state": {"method": "r²SCAN", "program": "our DFT code", "energy_above_hull_meV_per_atom": 22, "magnetic_order": "ferromagnetic"}, "notes_on_the_results": {"notes": ["Within 1.5 eV of the Fermi level the density of states, per eV and atom and averaged over about 0.1 eV, is highest (2.35) at the lower end of that range. Within 1.5 eV of the Fermi level it is lowest (0.29) at +1.40 eV."]}, "run_times": {"this_property": ["Our DFT code, r²SCAN single point with density of states (11 atoms, 384 k-points, 2,250-point k-mesh for the density of states, spin-polarised): 4.1 min on 16 vCPUs (AMD EPYC)."]}}